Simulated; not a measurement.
{"formula": "Cs2CuPdO4", "space_group": "Amm2", "property": "plasma frequency and Fermi velocity", "method": {"name": "r²SCAN+U (U = 3 eV on Cu)", "program": "The DFT code and BoltzTraP2 26.3.1", "known_error": "In our tests on 28 metals, its plasma frequencies missed the measured ones by 13% in the median and were mostly too high, most of all in the magnets Fe and FeSn, at 1.7 and 2.6 times the measured."}, "notes": ["BoltzTraP2 interpolated the bands from 483 irreducible k-points. The sums over the Fermi surface are at 300 K, without spin–orbit coupling. The plasma frequency is Drude's, unscreened. All electrons are taken to have one mean free path λ, which isn't calculated. Correlations that make electrons heavier are left out.", "These figures depend on the U, and this method can leave a real Mott insulator metallic.", "These are the figures of the magnetic order that is given, and can change much with that order.", "The remaining notes are on the crystal's structure and ground state.", "r²SCAN+U can choose the wrong magnetic order, or give one to a crystal that really has none."], "caution": "Some of these results are doubtful; see the notes after them.", "structure": {"cell": {"a": 5.704, "b": 5.267, "c": 12.265}, "sites": [["Cs", "2a", 0, 0, 0], ["Cs", "2b", 0.5, 0, 0.3729], ["Cu", "2a", 0, 0, 0.685], ["Pd", "2b", 0.5, 0, 0.681], ["O", "4c", 0.2293, 0, 0.5812], ["O", "4c", 0.2364, 0, 0.7851]], "relaxed_in": "r²SCAN+U (U = 3 eV on Cu)", "starting_structure": "a calculated one from the Open Quantum Materials Database"}, "values": {"plasma_frequency_eV": 0.92, "rms_fermi_velocity_1e5_m_per_s": 0.96, "resistivity_times_mean_free_path_1e-16_ohm_m2": 69.6, "lowest_plasma_frequency_eV": 0.26, "highest_plasma_frequency_eV": 1.52, "resistivity_times_mean_free_path_along_best_axis_1e-16_ohm_m2": 28.5, "resistivity_times_mean_free_path_along_worst_axis_1e-16_ohm_m2": 416, "spin_polarisation_of_current_percent": -100}, "ground_state": {"method": "r²SCAN+U", "program": "dft", "energy_above_hull_meV_per_atom": 61, "magnetic_order": "ferromagnetic", "kind_of_order_is_decided_in_this_method": false}, "notes_on_the_results": {"notes": ["The plasma frequency is 1.52 eV along a, 0.39 along b and 0.26 along c, with a root mean square of 0.92.", "The resistivity times λ is 28.5 × 10⁻¹⁶ Ω m² along a, 178 along b and 416 along c, with a harmonic mean of 69.6.", "The mean plasma frequency is 0.00 eV for the majority spin and 0.92 eV for the minority spin, which add in squares. In these sums the two spins have 0.00 and 0.81 states per eV and atom. With one relaxation time, the current's spin polarisation is 100%, in favour of the minority spin.", "Its free electrons move almost only along one direction. Such a metal often opens a gap by a Peierls distortion, which needs a larger cell or less symmetry than the relaxation allows.", "The remaining notes are on the crystal's structure and ground state.", "The magnetic order is undecided, since the lowest states are too close to rank with confidence.", "The crystal comes out as a metal with its U, which suits insulators: a U favours moments, and an order of charges or orbitals that would open a gap can be missed."]}, "run_times": {"this_property": ["r²SCAN+U single point with band energies, 5 runs (8 atoms, 480 k-points, spin-polarised): from 39 s (bands at 80 k-points) to 71 s (bands at 320 k-points) on 16 vCPUs (Intel Xeon), summing to 4.0 min.", "BoltzTraP2, band interpolation and Boltzmann transport, 3 runs (8 atoms, 5 bands): from 2 s (80 irreducible k-points) to 3 s (483 irreducible k-points) on 4 vCPUs (AMD EPYC), summing to 8 s.", "Together these used 65 vCPU-minutes."]}}